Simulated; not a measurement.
{"formula": "EuTiO3", "space_group": "Pm-3m", "property": "the elastic constants, and the bulk, shear and Young's moduli, in a hybrid", "method": {"name": "small strains in a hybrid, starting from the crystal as relaxed in B3LYP", "program": "dft", "run_in": "B3LYP", "as_run": ["The DFT code strained the relaxed crystal in B3LYP. Its stresses aren't corrected for its coarse k-mesh, since r²SCAN may not hold this insulator's state."], "in_general": "The crystal is strained slightly along each independent direction, in the hybrid that relaxed it and its own magnetic order. Each cell's atoms are relaxed on a coarse k-mesh, and r²SCAN's change of stress on a fine one corrects for that, except in a magnetic or correlated insulator, or where a strain nearly closes r²SCAN's gap. The moduli are Hill's means at 0 K. The DFT code relaxes the crystal and each strained cell's atoms, and gives the stresses. Our own scripts combine them and fit the constants."}, "caution": "Some of these results are doubtful; see the notes after them.", "structure": {"cell": {"a": 3.929}, "sites": [["Eu", "1a", 0, 0, 0], ["Ti", "1b", 0.5, 0.5, 0.5], ["O", "3c", 0, 0.5, 0.5]], "relaxed_in": "B3LYP", "starting_structure": "a measured one from the Crystallography Open Database"}, "values": {"bulk_modulus_in_GPa": 186, "shear_modulus_in_GPa": 113, "Young's_modulus_in_GPa": 281}, "notes_on_the_results": {"notes": ["The DFT code strained the relaxed crystal in B3LYP. Its stresses aren't corrected for its coarse k-mesh, since r²SCAN may not hold this insulator's state.", "Elastic constants in GPa (atoms relaxed under strains of about 1%): C₁₁ = 333, C₁₂ = 112, C₄₄ = 114.", "A polycrystal, by Hill's mean: bulk modulus 186 GPa, shear modulus 113 GPa, Young's modulus 281 GPa, Poisson's ratio 0.25."]}, "run_times": {"this_calculation": ["B3LYP relaxation in a fixed cell for the elastic constants, 3 runs (10 atoms, 5×5×5 k-mesh, spin-polarised, 1 step): 33 to 36 s each on 16 vCPUs (AMD EPYC), summing to 1.8 min."]}}